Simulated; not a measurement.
{"formula": "Ba6Y3Cu9O20", "space_group": "Pmmm", "property": "orbital make-up of the electronic states", "method": {"name": "r²SCAN, with Löwdin's projections of the states", "program": "our DFT code", "known_error": "In our tests on 61 crystals, our DFT code and VASP agreed within 0.05 eV on a centre and 1 point on a share nine times in ten, but another choice of orbitals often changes a share by 10 to 60% of itself, and typically moves a centre by 0.1 eV, or by 0.3 for an early metal's d and 0.7 for a metal's p."}, "notes": ["Our DFT code projects the states on free atoms' orbitals, made orthogonal by Löwdin's method, and our own script averages over energy, so counts and shares are approximate.", "A shell's centre is the mean energy of the middle 80% of its filled states, over all its element's atoms, and its marks are the means around their 10% and 90% points. Its count includes its share of the bonds, so a formally empty shell has one too.", "What a shell has below the lowest energy that is counted, as in the 2s bands of N, O and F, is left out, so its count can be short.", "Energies are from the Fermi level, and states are counted down to −12 eV, or −17 for Ba 5p. A shell may have gaps between its marks, so its centre is a mean and needn't be a level. Weight in a distant band can pull a mark far out, and the centre too.", "Densities of states are of both spins, and are converged to about 5%, except beside narrow peaks and in dips. Those at the Fermi level are averaged over about 0.1 eV, so beside a steep edge they take in its tail.", "The rest of the states lies in shells that aren't named, such as most elements' outer s, or in no orbital, as between the atoms. Most metals' empty p shells aren't projected on, so their neighbours' counts and shares take in part of that weight.", "The empty d shell of Ba is projected on for the shares, and not for the counts.", "The d shells of Ba and Y are wide enough to take in part of the neighbours' states, so their weight in the filled states and at the Fermi level can be too high.", "These states are calculated without spin–orbit coupling, which would split Ba 5p.", "The remaining notes are on the crystal's structure and ground state.", "r²SCAN binds monovalent Cu in oxides too weakly against divalent Cu and the metal, by about 0.1 eV for each Cu atom in our test against measurement. So it makes Cu₂O unstable against CuO and Cu, though the real one is stable.", "Without a U, r²SCAN can turn an insulating oxide or halide with moments into a metal.", "r²SCAN can give a metal moments that are too large, or that the real one lacks, and can choose the wrong order."], "structure": {"cell": {"a": 3.869, "b": 11.482, "c": 11.711}, "sites": [["Ba", "2q", 0, 0, 0.3178], ["Ba", "4u", 0, 0.3284, 0.3115], ["Y", "1a", 0, 0, 0], ["Y", "2m", 0, 0.3334, 0], ["Cu", "1h", 0.5, 0.5, 0.5], ["Cu", "2p", 0.5, 0.1694, 0.5], ["Cu", "2t", 0.5, 0.5, 0.1404], ["Cu", "4v", 0.5, 0.166, 0.1418], ["O", "2n", 0, 0.1738, 0.5], ["O", "2r", 0, 0.5, 0.1219], ["O", "2s", 0.5, 0, 0.1214], ["O", "2t", 0.5, 0.5, 0.3492], ["O", "4u", 0, 0.1669, 0.122], ["O", "4v", 0.5, 0.1669, 0.3414], ["O", "4v", 0.5, 0.3331, 0.1218]], "relaxed_in": "r²SCAN", "starting_structure": "a calculated one from the Open Quantum Materials Database"}, "values": {"filled_shells": {"Ba 5p": {"electrons_per_atom": 5.9, "centre_eV": -11.23, "lower_mark_eV": -11.6, "upper_mark_eV": -10.0}, "Y 4d": {"electrons_per_atom": 1.2, "centre_eV": -3.71, "lower_mark_eV": -6.0, "upper_mark_eV": -1.6}, "Cu 3d": {"electrons_per_atom": 9.2, "centre_eV": -2.67, "lower_mark_eV": -4.9, "upper_mark_eV": -0.9}, "O 2p": {"electrons_per_atom": 5.2, "centre_eV": -2.85, "lower_mark_eV": -5.4, "upper_mark_eV": -0.8}}, "states_at_the_fermi_level_per_eV_per_atom": null, "mean_states_per_eV_per_atom_in_ranges_from_the_fermi_level": {"−1.5 to 0 eV": 0.87, "−0.3 to 0 eV": 0.42, "0 to 0.3 eV": 0.097, "0 to 1.5 eV": 0.11}, "shares_at_the_fermi_level_percent": {"O 2p": 52, "Cu 3d": 41, "Ba 5d": 2, "the rest": 5}, "states_at_the_fermi_level_per_eV_per_atom_of_its_element": null}, "ground_state": {"method": "r²SCAN", "program": "our DFT code", "energy_above_hull_meV_per_atom": 5, "magnetic_order": "antiferromagnetic"}, "notes_on_the_results": {"notes": ["No value is given for the states at the Fermi level, since the states vary too steeply with energy there for an average to describe them.", "Within 1.5 eV of the Fermi level the density of states, per eV and atom and averaged over about 0.1 eV, is highest (1.48) at −1.15 eV. It stays above half of that from −2.78 to −0.68 eV, which reaches beyond those 1.5 eV. Within 1.5 eV of the Fermi level it is lowest (0.037) at +0.30 eV."]}, "run_times": {"this_property": ["Our DFT code, r²SCAN single point with density of states, 2 runs (76 atoms, 5×5×5 k-mesh, 10×10×10 k-mesh for the density of states, spin-polarised): 52 to 64 min each on 16 vCPUs.", "Of these, the runs added for the analysis of the shells (methods run: r²SCAN) used 17 vCPU-hours.", "Of these, the runs added for the analysis of the Fermi level (methods run: r²SCAN) used 14 vCPU-hours.", "A calculation may also rest on runs that weren't added for it."]}}